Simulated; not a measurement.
{"formula": "Hf3Ni20B6", "space_group": "Fm-3m", "property": "core-level shift in X-ray photoemission", "of": {"line": "B 1s", "reference": "ZrB₂, in space group 191"}, "method": {"name": "r²SCAN without spin–orbit coupling, with a core electron lifted to the Fermi level on one atom in a supercell of 116 atoms, and the valence electrons relaxed (ΔSCF). Our own script subtracts the reference crystal's result", "program": "VASP 6.6.1", "known_error": "In our tests on 43 lines of metals it missed the measured shifts by 0.3 eV on average, and Pd's and Pt's in intermetallics were about 0.6 too high."}, "notes": ["A positive shift is a higher binding energy than the reference's. The initial-state part is from the level's depth in the ground state, and the screening part is positive where the hole is screened less well than in the reference. Satellites, vibrations and surfaces are left out.", "The level's depth is from the crystal's own cell, and the screening part from two runs of the supercell with the same settings, with the hole and without. There the hole's atom is a species of its own, and the others may have softer PAW files.", "The reference was calculated at its measured structure."], "structure": {"cell": {"a": 10.573}, "sites": [["Hf", "4a", 0, 0, 0], ["Hf", "8c", 0.25, 0.25, 0.25], ["Ni", "32f", 0.386, 0.386, 0.386], ["Ni", "48h", 0, 0.1724, 0.1724], ["B", "24e", 0.2671, 0, 0]], "relaxed_in": "r²SCAN", "starting_structure": "a calculated one from the Materials Project"}, "values": {"binding_energy_from_the_fermi_level_eV": 187.77, "binding_energy_shift_eV": -0.13, "initial_state_part_eV": 0.21, "screening_part_eV": -0.35, "counted_from": "the Fermi level", "reference_counted_from": "the Fermi level"}, "ground_state": {"method": "r²SCAN", "program": "our DFT code", "energy_above_hull_meV_per_atom": 0, "magnetic_order": "none"}, "run_times": {"this_property": ["VASP, r²SCAN ground state with its core levels, 2 runs: 29 s (3 atoms, 8,379 k-points) and 24 min (29 atoms, 7×7×7 k-mesh) on 16 vCPUs.", "VASP, r²SCAN ΔSCF core-level binding energy from a ground state and a core-hole run, 2 runs: 12 min (81 atoms, 48 k-points) and 45 min (116 atoms, 3×3×3 k-mesh) on 16 vCPUs (AMD EPYC).", "Together these used 22 vCPU-hours.", "Its runs, timed or not, include those on its reference."]}}